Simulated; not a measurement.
{"formula": "Mg2InGe", "space_group": "P2_1/m", "property": "electric field gradients and quadrupole couplings", "method": {"name": "r²SCAN", "program": "dft", "known_error": "In our tests on 74 crystals, 83 quadrupole couplings of various elements lay typically 10% from the measured ones, and within 25% four times in five, though small ones can be far off."}, "notes": ["The gradients are for atoms at rest. Vzz is the tensor's principal value of largest size. A coupling is the size of eQVzz/h, for the isotope's tabulated quadrupole moment Q (Stone, IAEA, INDC(NDS)-0833, 2021). A site's number counts its element's sites in the structure's order.", "Spin–orbit coupling is left out, which can move the gradients at and beside In. In our tests it moved some heavy elements' by next to nothing, and Bi's in Bi₂Se₃ by over half."], "caution": "Some of these results are doubtful; see the notes after them.", "values": {"sites": {"Mg1": {"Vzz_1e21_V_per_m2": 0.39, "asymmetry": 0.88, "isotope": "25Mg", "quadrupole_coupling_size_MHz": 1.89, "highest_NQR_line_MHz": 0.51}, "Mg2": {"Vzz_1e21_V_per_m2": 0.4, "asymmetry": 0.85, "isotope": "25Mg", "quadrupole_coupling_size_MHz": 1.94, "highest_NQR_line_MHz": 0.527}, "In": {"Vzz_1e21_V_per_m2": -9.44, "asymmetry": 0.27, "Vzz_axis": "at 23° to its shortest bond (to Mg)", "isotope": "115In", "quadrupole_coupling_size_MHz": 176, "highest_NQR_line_MHz": 29.2}, "Ge": {"Vzz_1e21_V_per_m2": 3.07, "asymmetry": 0.94, "isotope": "73Ge", "quadrupole_coupling_size_MHz": 14.5, "highest_NQR_line_MHz": 2.24}}}, "structure": {"cell": {"a": 5.884, "b": 4.137, "c": 7.231, "beta": 102.74}, "sites": [["Mg", "2e", 0.1004, 0.25, 0.3805], ["Mg", "2e", 0.7369, 0.25, 0.9262], ["In", "2e", 0.5735, 0.25, 0.3441], ["Ge", "2e", 0.1828, 0.25, 0.8031]], "relaxed_in": "r²SCAN", "starting_structure": "a guess, made by putting other elements into a known structure and scaling its cell"}, "ground_state": {"method": "r²SCAN", "program": "dft", "energy_above_hull_meV_per_atom": 143, "magnetic_order": "none"}, "notes_on_the_results": {"notes": ["By Löwdin's projections, In's p orbital along the axis of Vzz holds 1.08 electrons, and the two across it 0.75 each on average. These counts move charge from anions to cations, so they compare only between sites with like neighbours, and to about 0.03 electron. In our tests such counts followed large changes of a gradient, but not always those of about 10%.", "At Mg1, Mg2 and Ge, a coarser mesh of k-points may change the gradient by up to a quarter, or by 0.04 × 10²¹ V/m² where it is small.", "Where the asymmetry is near 1, Vzz's sign and axis say little.", "The remaining notes are on the crystal's structure and ground state.", "The crystal's relaxation moved far from the starting structure."]}, "run_times": {"this_property": ["r²SCAN single point with electric field gradients, 2 runs (8 atoms): 15 s (1,120 k-points) and 27 s (2,240 k-points) on 16 vCPUs (AMD EPYC).", "r²SCAN single point (8 atoms, 480 k-points): 9 s on 16 vCPUs (AMD EPYC).", "Together these used 14 vCPU-minutes."]}}